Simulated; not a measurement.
{"material": "amorphous SiO₂/largely crystalline HfO₂ with an oxide layer of 75% Th and 25% Al", "family": "dipole layers between amorphous silica and largely crystalline hafnia", "design": {"dopant": "Th", "codopant": "Al", "share": 25}, "added_cations_1e14_per_cm2": {"Al": 1.81, "Th": 5.44}, "method": "Learned potentials made this structure. NEP89 quenched the two films, and PET-MAD relaxed them, and then, with every mass set to 25 u, melted the middle of the stack at 5000 K, held it at 3200 K for 4.5 ps, cooled it to 1400 K in 9 ps and then to 100 K, and relaxed it. r²SCAN at 500 eV (PAW, Γ point, dipole correction) then relaxed it for up to 12 steps, towards 0.12 eV/Å. Atoms tagged 0 stayed where the potentials put them, and those tagged 2 moved as one body. The undoped stacks' and crystalline oxides' values were calculated beforehand in the DFT code, with the same PAW files. A threshold shift is the vacuum step of a blank, which is the same stack with a layer of HfO₂, less this stack's.", "check_against_measurements": "This method missed its check: for six elements, differences between mean shifts were 0.32 V off, where 0.25 was allowed and predicting no change gives 0.44. That supports a large change's direction, and not its size. The other quantities are unchecked. Measured with Al alone, in other stacks: +40 mV for each 10¹⁴/cm² (Suarez-Segovia et al., IEEE Electron Device Letters), and +0.12 V for 0.56 nm of its oxide (Zheng et al., IEEE Transactions on Electron Devices, 2022). No measured shift was compared for Th.", "limits": "There is no silicon channel, gate metal or fixed charge, and the layer was put at the interface by hand. The potentials have no explicit long-range electrostatics. PET-MAD's energies favour large dipoles more than r²SCAN's do, so it probably exaggerates differences between layers. The slab's free faces can set its gap. The melt's height is fixed by an assumed volume for each oxide, which the added thickness mostly repeats.", "note": "This is one small glass. Its step scatters from glass to glass by 0.6 to 1.2 V, depending on the layer, so only the mean of many is a prediction. A state's shares are as the DFT code divides it among the atoms, and another division would give other shares.", "zero_of_the_shifts": "The blank only adds HfO₂ to HfO₂, which should shift nothing, yet its vacuum step lies 0.26 ± 0.05 V from that of the stack with no layer, for an unknown cause. So the zero of these shifts is unsure by about that much, and those from the blank were mostly more negative than the measured ones. This layer's mean shift is negative from the blank and positive from the stack with no layer, so the calculation doesn't show which way it moves a threshold.", "threshold_shift_of_all_cells_V": {"mean": -0.252, "standard_error": 0.064, "cells": 127, "mean_from_the_stack_with_no_layer": 0.019}, "r2SCAN": {"vacuum_step_hafnia_less_silica_eV": -0.922, "slab_gap_eV": 4.34, "highest_filled_state_shares": {"O": 0.95, "Si": 0.0, "Hf": 0.05, "Th": 0.0, "Al": 0.0}, "lowest_empty_state_shares": {"O": 0.48, "Si": 0.01, "Hf": 0.33, "Th": 0.18, "Al": 0.0}, "threshold_shift_V": -0.666, "largest_force_left_eV_per_angstrom": 0.087, "dopants": {"Al": {"effective_coordination_number": 3.93, "oxygen_bond_angstrom": 1.776, "share_of_its_oxygens_on_Si": 0.38, "share_of_its_oxygens_on_Hf": 0.62}, "Th": {"effective_coordination_number": 5.64, "oxygen_bond_angstrom": 2.345, "share_of_its_oxygens_on_Si": 0.47, "share_of_its_oxygens_on_Hf": 0.63}}, "Si_O_Si_bridges": 40, "oxygens_on_one_Si": 16, "O_O_bonds": 0}, "structure_from_the_learned_potentials": {"cell_angstrom": [10.5, 10.5, 29.0], "elements": "O Si O O Si O O O O O O O Si Si O O Si Si O O Si O O O O O O Si Si O Si Si O Si Si Si O Si O O O Si Si O O O O O Si Si O O Si Si O O O O O O Si O O O O Si O O O O Si O O O O Hf O O Hf O O O O O O O Hf O O O O O O Hf O O O O Hf O O O Hf Hf O O Hf Hf O O O O O O O O Hf O Hf O Hf Hf O Hf O Hf O Hf O Hf Hf O Hf O O Hf O Hf Hf O O Hf O Hf O O O O Th Th Al O O O O Th Al O Th Th Th O O O O O O", "tags": "11101010001001110000010010011111101100010101111100010010000101001011001012222211221111222121212211221211112221111112122212222121211121212221121111111111111111111111111", "positions_angstrom": [[3.374, 2.373, 9.437], [0.952, 9.863, 13.057], [8.698, 2.431, 11.103], [10.174, 3.996, 5.031], [8.022, 5.324, 17.094], [6.128, 1.006, 5.509], [6.01, 1.427, 10.241], [4.032, 7.667, 8.132], [0.287, 7.834, 7.347], [8.171, 8.088, 7.696], [0.287, 1.071, 9.976], [9.475, 1.37, 5.422], [5.433, 10.312, 6.403], [3.418, 3.972, 9.32], [9.763, 8.449, 9.708], [8.692, 10.337, 11.147], [9.619, 8.668, 8.097], [2.504, 10.096, 6.665], [2.319, 4.42, 5.409], [2.261, 8.677, 5.863], [0.765, 8.012, 5.802], [6.942, 6.974, 9.758], [1.303, 0.606, 6.292], [10.314, 9.224, 5.192], [8.201, 7.781, 11.858], [5.412, 8.695, 6.086], [7.575, 3.194, 5.333], [1.574, 4.433, 11.636], [5.894, 1.804, 11.857], [4.709, 4.62, 10.12], [7.408, 6.523, 11.22], [9.203, 1.106, 10.224], [10.081, 4.131, 9.645], [4.936, 7.294, 6.828], [5.25, 4.633, 11.666], [9.259, 3.922, 11.011], [6.409, 2.52, 7.635], [6.594, 1.3, 8.696], [6.242, 6.45, 7.275], [2.149, 3.005, 12.175], [8.523, 5.543, 8.255], [9.287, 8.85, 11.215], [10.264, 0.127, 6.076], [8.19, 1.161, 8.958], [10.47, 3.909, 12.124], [3.782, 4.267, 15.346], [8.307, 5.182, 11.255], [6.002, 6.104, 11.934], [9.132, 2.937, 5.739], [0.816, 5.0, 5.663], [6.099, 10.469, 7.886], [2.576, 7.681, 10.248], [6.217, 2.586, 6.01], [9.75, 4.507, 8.129], [2.101, 4.557, 10.1], [9.269, 3.171, 7.343], [0.504, 5.069, 7.261], [4.152, 6.164, 5.952], [0.719, 6.55, 5.099], [4.039, 9.713, 10.229], [3.755, 4.588, 6.182], [4.059, 4.738, 12.721], [2.544, 9.824, 8.257], [3.454, 4.271, 7.746], [0.022, 8.82, 12.254], [7.463, 6.754, 8.268], [6.249, 3.418, 11.948], [1.871, 1.043, 19.281], [3.888, 0.28, 6.262], [4.923, 3.544, 5.684], [3.33, 8.665, 9.217], [9.679, 10.195, 7.539], [6.569, 8.979, 17.714], [2.73, 2.453, 21.949], [0.004, 2.444, 22.144], [4.134, 7.694, 22.439], [2.762, 0.696, 23.9], [8.014, 0.696, 23.9], [2.751, 5.619, 19.679], [1.392, 5.404, 16.511], [10.498, 5.941, 22.148], [8.008, 4.195, 23.915], [3.824, 6.103, 18.04], [1.0, 9.186, 19.355], [8.916, 4.317, 20.345], [3.721, 7.749, 20.112], [9.381, 4.191, 22.439], [2.758, 4.193, 23.91], [0.323, 0.689, 23.959], [0.955, 9.748, 14.637], [2.722, 5.938, 21.952], [1.352, 3.034, 14.601], [7.971, 5.939, 21.954], [7.932, 6.042, 19.882], [7.981, 2.455, 21.954], [0.005, 9.439, 22.14], [8.823, 6.449, 18.026], [9.111, 7.688, 20.276], [1.472, 2.444, 23.532], [8.011, 7.692, 23.905], [0.207, 0.722, 16.788], [5.57, 7.699, 23.969], [7.75, 9.35, 19.693], [3.31, 2.938, 13.949], [1.65, 5.842, 12.346], [3.976, 9.581, 18.097], [4.134, 4.195, 22.439], [6.723, 2.447, 23.536], [5.251, 9.444, 22.147], [4.565, 2.042, 18.089], [8.589, 9.828, 15.193], [9.103, 0.569, 20.297], [9.13, 9.452, 18.276], [7.133, 4.724, 18.386], [6.675, 0.531, 19.347], [0.32, 7.692, 23.964], [0.013, 0.484, 18.766], [5.574, 0.695, 23.962], [9.386, 7.69, 22.436], [5.567, 4.195, 23.968], [10.428, 7.698, 18.435], [4.14, 0.697, 22.435], [2.759, 7.692, 23.907], [6.718, 5.944, 23.539], [5.255, 2.448, 22.146], [5.718, 0.532, 17.53], [5.247, 5.947, 22.153], [3.36, 2.449, 19.585], [2.728, 9.442, 21.951], [2.85, 9.694, 19.84], [3.173, 5.983, 16.013], [0.378, 8.267, 16.647], [1.471, 9.439, 23.531], [1.014, 6.352, 19.338], [7.98, 9.442, 21.952], [7.717, 1.126, 14.848], [0.317, 4.191, 23.965], [9.391, 0.691, 22.434], [6.721, 9.444, 23.533], [4.093, 0.666, 20.408], [2.518, 9.52, 12.68], [1.467, 5.939, 23.536], [2.771, 7.278, 14.5], [4.966, 7.808, 18.372], [6.748, 1.137, 13.068], [9.824, 2.419, 18.568], [4.312, 1.691, 12.263], [5.064, 8.423, 13.721], [3.387, 7.238, 12.304], [6.695, 8.226, 15.301], [10.264, 9.734, 15.936], [4.678, 7.676, 16.299], [6.507, 7.518, 19.761], [3.448, 1.204, 14.878], [9.259, 2.153, 14.28], [0.608, 3.415, 16.828], [0.227, 2.444, 13.375], [4.112, 4.19, 20.359], [3.479, 9.551, 15.024], [7.859, 2.565, 19.434], [2.563, 0.888, 10.727], [7.23, 1.652, 16.771], [7.185, 6.167, 16.012], [0.719, 0.9, 12.623], [2.082, 3.828, 18.765], [5.733, 10.297, 15.577], [9.062, 4.251, 16.553]]}, "structure_after_r2SCAN": {"cell_angstrom": [10.5, 10.5, 29.0], "elements": "O Si O O Si O O O O O O O Si Si O O Si Si O O Si O O O O O O Si Si O Si Si O Si Si Si O Si O O O Si Si O O O O O Si Si O O Si Si O O O O O O Si O O O O Si O O O O Si O O O O Hf O O Hf O O O O O O O Hf O O O O O O Hf O O O O Hf O O O Hf Hf O O Hf Hf O O O O O O O O Hf O Hf O Hf Hf O Hf O Hf O Hf O Hf Hf O Hf O O Hf O Hf Hf O O Hf O Hf O O O O Th Th Al O O O O Th Al O Th Th Th O O O O O O", "tags": "11101010001001110000010010011111101100010101111100010010000101001011001012222211221111222121212211221211112221111112122212222121211121212221121111111111111111111111111", "positions_angstrom": [[3.416, 2.363, 9.426], [0.921, 9.889, 12.999], [8.698, 2.441, 11.086], [10.174, 3.996, 5.031], [7.907, 5.373, 16.919], [6.128, 1.006, 5.509], [6.0, 1.423, 10.222], [4.032, 7.667, 8.132], [0.287, 7.834, 7.347], [8.171, 8.088, 7.696], [0.277, 1.064, 9.94], [9.475, 1.37, 5.422], [5.433, 10.312, 6.403], [3.439, 3.96, 9.31], [9.748, 8.443, 9.708], [8.672, 10.346, 11.125], [9.619, 8.668, 8.097], [2.504, 10.096, 6.665], [2.319, 4.42, 5.409], [2.261, 8.677, 5.863], [0.765, 8.012, 5.802], [6.937, 6.981, 9.755], [1.303, 0.606, 6.292], [10.314, 9.224, 5.192], [8.166, 7.799, 11.864], [5.412, 8.695, 6.086], [7.575, 3.194, 5.333], [1.578, 4.432, 11.596], [5.87, 1.812, 11.822], [4.739, 4.639, 10.069], [7.402, 6.525, 11.214], [9.199, 1.114, 10.206], [10.095, 4.13, 9.64], [4.936, 7.294, 6.828], [5.239, 4.642, 11.626], [9.262, 3.931, 11.0], [6.409, 2.52, 7.635], [6.594, 1.3, 8.696], [6.242, 6.45, 7.275], [2.129, 2.983, 12.105], [8.523, 5.543, 8.255], [9.255, 8.858, 11.2], [10.264, 0.127, 6.076], [8.188, 1.167, 8.944], [10.468, 3.92, 12.11], [3.81, 4.289, 15.24], [8.319, 5.2, 11.243], [6.004, 6.098, 11.93], [9.132, 2.937, 5.739], [0.816, 5.0, 5.663], [6.099, 10.469, 7.886], [2.438, 7.688, 10.165], [6.217, 2.586, 6.01], [9.75, 4.507, 8.129], [2.122, 4.562, 10.069], [9.269, 3.171, 7.343], [0.504, 5.069, 7.261], [4.152, 6.164, 5.952], [0.719, 6.55, 5.099], [4.038, 9.63, 10.242], [3.755, 4.588, 6.182], [4.005, 4.749, 12.623], [2.544, 9.824, 8.257], [3.454, 4.271, 7.746], [-0.016, 8.819, 12.246], [7.463, 6.754, 8.268], [6.23, 3.424, 11.922], [1.8, 1.079, 19.12], [3.888, 0.28, 6.262], [4.923, 3.544, 5.684], [3.293, 8.644, 9.201], [9.679, 10.195, 7.539], [6.505, 9.046, 17.591], [2.62, 2.512, 21.75], [-0.106, 2.503, 21.944], [4.024, 7.753, 22.24], [2.652, 0.755, 23.701], [7.904, 0.755, 23.701], [2.658, 5.67, 19.5], [1.381, 5.459, 16.335], [10.388, 6.0, 21.949], [7.898, 4.254, 23.716], [3.748, 6.163, 17.88], [0.939, 9.208, 19.144], [8.818, 4.386, 20.142], [3.636, 7.807, 19.925], [9.271, 4.25, 22.24], [2.648, 4.252, 23.71], [0.213, 0.748, 23.76], [0.957, 9.782, 14.574], [2.611, 5.998, 21.753], [1.346, 3.031, 14.528], [7.861, 5.998, 21.754], [7.808, 6.102, 19.693], [7.87, 2.514, 21.754], [-0.106, 9.498, 21.941], [8.694, 6.52, 17.832], [9.015, 7.738, 20.078], [1.361, 2.503, 23.332], [7.9, 7.751, 23.705], [0.17, 0.722, 16.65], [5.459, 7.758, 23.77], [7.663, 9.409, 19.491], [3.294, 2.943, 13.886], [1.629, 5.843, 12.295], [3.887, 9.622, 17.875], [4.024, 4.254, 22.24], [6.612, 2.506, 23.337], [5.14, 9.503, 21.948], [4.477, 2.094, 17.914], [8.561, 9.861, 15.045], [9.006, 0.628, 20.099], [9.061, 9.505, 18.09], [6.989, 4.811, 18.207], [6.589, 0.61, 19.186], [0.209, 7.751, 23.765], [-0.05, 0.517, 18.609], [5.464, 0.754, 23.762], [9.276, 7.749, 22.237], [5.457, 4.254, 23.769], [10.332, 7.722, 18.27], [4.029, 0.756, 22.236], [2.648, 7.751, 23.707], [6.608, 6.003, 23.34], [5.145, 2.507, 21.947], [5.636, 0.584, 17.382], [5.137, 6.006, 21.954], [3.275, 2.497, 19.406], [2.618, 9.502, 21.752], [2.772, 9.744, 19.643], [3.166, 6.002, 15.865], [0.247, 8.233, 16.465], [1.36, 9.498, 23.332], [0.907, 6.346, 19.136], [7.87, 9.501, 21.753], [7.696, 1.169, 14.779], [0.206, 4.25, 23.766], [9.281, 0.75, 22.235], [6.61, 9.503, 23.334], [4.018, 0.71, 20.211], [2.475, 9.57, 12.588], [1.356, 5.998, 23.336], [2.75, 7.32, 14.376], [4.899, 7.857, 18.205], [6.743, 1.144, 13.01], [9.803, 2.454, 18.404], [4.292, 1.693, 12.219], [5.009, 8.491, 13.569], [3.339, 7.279, 12.209], [6.666, 8.255, 15.096], [10.202, 9.744, 15.814], [4.683, 7.689, 16.136], [6.403, 7.584, 19.621], [3.453, 1.242, 14.841], [9.244, 2.184, 14.232], [0.536, 3.489, 16.705], [0.207, 2.456, 13.316], [4.021, 4.243, 20.167], [3.46, 9.579, 14.939], [7.814, 2.616, 19.222], [2.555, 0.872, 10.69], [7.17, 1.708, 16.68], [7.106, 6.168, 15.781], [0.659, 0.913, 12.56], [2.005, 3.871, 18.585], [5.732, 10.326, 15.44], [8.962, 4.281, 16.446]]}, "run_times": ["melt and quench of 2 cells with the learned potential PET-MAD, 64 runs (167 atoms): 3,600 to 5,682 s each on 4 vCPUs (AMD EPYC).", "r²SCAN relaxation, 127 runs (167 atoms): 162 to 1,112 s each on 16 vCPUs (AMD EPYC, Intel Xeon).", "HSE06 single point, 4 runs (167 atoms): 688 to 862 s each on 16 vCPUs (AMD EPYC, Intel Xeon)."]}